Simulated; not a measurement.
{"formula": "Y2Co2Ag", "space_group": "Cmmm", "property": "electron–phonon coupling and superconductivity", "method": {"name": "An attempt at harmonic phonons and their coupling to the electrons by linear response in r²SCAN, without spin–orbit coupling, and then at the isotropic Eliashberg equations, with an assumed μ* of 0.13, the conventional value (arXiv:cond-mat/9604124), which we take at the phonons' root mean square energy", "program": "dft", "known_error": "In our tests on 39 superconductors it gave 0.3 to 5.5 times the measured transition temperature, and typically 1.3 times, on 20 its λ was typically 1.5 times the value inferred from experiment, and a few metals that hardly superconduct, or don't, got transitions of up to 12 K."}, "notes": ["The remaining notes are on the crystal's structure and ground state.", "r²SCAN puts the magnetic metals Cr, Fe and Co too low in energy beside many of their compounds, so one that has been made can seem unstable, most of all where that element is among its competing phases.", "r²SCAN can give a metal moments that are too large, or that the real one lacks, and can choose the wrong order."], "caution": "Some of these results are doubtful; see the notes after them.", "values": {"electron_phonon_coupling_lambda": null, "superconducting_temperature_K": null}, "structure": {"cell": {"a": 3.809, "b": 13.494, "c": 3.908}, "sites": [["Y", "4i", 0, 0.1325, 0], ["Co", "4j", 0, 0.2908, 0.5], ["Ag", "2c", 0.5, 0, 0.5]], "relaxed_in": "r²SCAN", "starting_structure": "a calculated one from the Alexandria database"}, "ground_state": {"method": "r²SCAN", "program": "dft", "energy_above_hull_meV_per_atom": 46, "magnetic_order": "antiferromagnetic"}, "notes_on_the_results": {"notes": ["No value is given. The ground state has moments, which a run in PBEsol didn't keep, and this calculation is of the crystal without them.", "The run's numbers follow all the same. They may be far off.", "The DFT code relaxed the crystal again in r²SCAN, where its volume is 3.4% smaller. Linear response gave its harmonic phonons and their coupling to the electrons, on a mesh that stands for a supercell 11 Å wide. The electrons' smearing of 0.4 eV, with which the phonons were calculated, can hide a weak charge-density wave. For the sums over the Fermi surface, the phonons and their coupling were interpolated onto a much denser mesh.", "Coupling: λ = 0.26, with 0.62 states per eV per atom at r²SCAN's Fermi level. The phonons that couple have a logarithmic mean of 14.9 meV and a root mean square of 18.6 meV, so λ⟨ω²⟩ = 89 meV². That product goes inversely as the mass of the atoms that move, so it weighs light atoms most, and compares the strength of scattering only between crystals of like masses. The highest phonon is 36.5 meV.", "Phonons under 15.8 meV give half of λ. By wavevector, the 40% of the zone that couples most strongly gives half. The three lowest of the 15 branches give 24%. By the atoms that move, Y gives 0.10, Co gives 0.11 and Ag gives 0.05.", "Transition: the isotropic Eliashberg equations give none down to 0.1 K with an assumed repulsion of μ* = 0.13, or even 0.10.", "The coupling makes the electrons 1 + λ = 1.26 times as heavy, and with that their heat capacity over the temperature is γ = 9.20 mJ/(mol K²) per formula unit. The bands alone give a plasma energy of E = 3.5 eV and a Fermi speed of v = 0.39 × 10⁶ m/s, in the mean over directions. With no isotropic transition, no gap, penetration depth or coherence length is given.", "With an eighth of the points on the mesh for the Fermi surface, λ comes out within 1%. The full mesh's density of states is within 3% of the converged one. The phonons' own mesh wasn't refined. The phonons were calculated directly at none of the wavevectors that would double the primitive cell, so an instability there could be missed."]}, "run_times": {"this_property": ["r²SCAN single point, 2 runs (5 atoms): 7 s (120 k-points) and 20 s (972 k-points) on 4 vCPUs (Intel Xeon).", "r²SCAN relaxation (5 atoms, 400 k-points, 6 steps): 22 s on 4 vCPUs (Intel Xeon).", "r²SCAN DFPT electron–phonon coupling with its ground state, Boltzmann resistivity and Eliashberg equations (5 atoms, 405 k-points, 15-point q-mesh, 7,680-point fine k- and q-mesh): 10 min on 60 vCPUs (Intel Xeon).", "Together these used 10 vCPU-hours."]}}